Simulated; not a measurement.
{"formula": "CuGa3P2Se2", "space_group": "P-4m2", "property": "effective masses", "method": {"name": "r²SCAN without spin–orbit coupling or phonons, as the bare bands' conductivity masses, averaged over each edge's carriers at 300 K", "program": "The DFT code and BoltzTraP2 26.3.1"}, "notes": ["A carrier's mass is the harmonic mean over directions.", "The distance to the next band is the least at one k-point, among the states within 0.1 eV of the edge.", "Spin–orbit coupling splits a degenerate valence top, and can make the holes' density-of-states mass lighter.", "The remaining notes are on the crystal's structure and ground state.", "r²SCAN puts Cu's and Ag's filled d levels too high, so such a compound's gap is typically 0.6 to 1.1 eV too narrow, and can close."], "caution": "Some of these results are doubtful; see the notes after them.", "values": {"electron_mass_mₑ": 0.14, "electron_masses_by_direction_mₑ": {"in the ab plane": 0.13, "along c": 0.15}, "electron_density_of_states_mass_mₑ": 0.14, "effective_density_of_conduction_states_at_300_K_per_cm3": 1.3e+18, "conduction_bottom_at": "Γ", "distance_to_the_next_conduction_band_eV": 0.33, "hole_mass_mₑ": 0.7, "hole_masses_by_direction_mₑ": {"in the ab plane": 0.57, "along c": 1.2}, "hole_density_of_states_mass_mₑ": 1.7, "effective_density_of_valence_states_at_300_K_per_cm3": 5.7e+19, "valence_top_at": "Γ", "distance_to_the_next_valence_band_eV": 0.0}, "structure": {"cell": {"a": 3.884, "c": 11.142}, "sites": [["Cu", "1a", 0, 0, 0], ["Ga", "1d", 0, 0, 0.5], ["Ga", "2f", 0.5, 0.5, 0.2578], ["P", "2g", 0, 0.5, 0.3783], ["Se", "2g", 0, 0.5, 0.8745]], "relaxed_in": "r²SCAN", "starting_structure": "a calculated one, made by putting other elements into a structure from the Materials Project or the Crystallography Open Database and relaxing it with the learned potential PET-OMat"}, "ground_state": {"method": "r²SCAN", "program": "dft", "energy_above_hull_meV_per_atom": 8, "magnetic_order": "none"}, "notes_on_the_results": {"notes": ["Two bands meet at the valence top.", "The gap of these bands, 0.85 eV, is well under HSE06's with spin–orbit coupling, 1.55, so a light band's mass is probably too light."], "on_the_method": {"known_error": "These bands' gap is far from HSE06's, which our tests don't cover, and a light band's mass can then be off by a factor of two or more."}}, "run_times": {"this_property": ["r²SCAN single point with band energies, 2 runs (8 atoms, 128 k-points): 15 s (bands at 45 k-points) and 31 s (bands at 146 k-points) on 4 vCPUs (AMD EPYC).", "r²SCAN single point with band energies, 4 runs (8 atoms, 128 k-points): from 13 s (bands at 250 k-points) to 14 s (bands at 320 k-points) on 16 vCPUs (AMD EPYC), summing to 54 s.", "BoltzTraP2, band interpolation and Boltzmann transport (8 atoms, 6 bands, 656 irreducible k-points): 18 s on 4 vCPUs (Intel Xeon).", "Together these used 19 vCPU-minutes."]}}